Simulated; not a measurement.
{"formula": "YInO3", "space_group": "R-3c", "property": "elastic stiffness", "method": {"name": "r²SCAN, from the stresses under small strains with the atoms relaxed, at 0 K", "program": "dft", "known_error": "In our tests of r²SCAN on semiconductors and insulators without moments, the bulk modulus was typically 6% from the measured one (167 crystals), and the shear modulus 4%, mostly too high (57)."}, "notes": ["The remaining notes are on the crystal's structure and ground state.", "The gap in r²SCAN is typically 20 to 30% too narrow, by our tests."], "caution": "Some of these results are doubtful; see the notes after them.", "values": {"bulk_modulus_GPa": null, "shear_modulus_GPa": null, "young_modulus_GPa": null, "poisson_ratio": null, "elastically_stable": null, "elastic_constants_GPa": null, "density_g_per_cm3": 6.32}, "structure": {"cell": {"a": 5.765, "c": 13.781}, "sites": [["Y", "6a", 0, 0, 0.25], ["In", "6b", 0, 0, 0], ["O", "18e", 0.3769, 0, 0.25]], "relaxed_in": "r²SCAN", "starting_structure": "a guess, made by putting other elements into a known structure and scaling its cell"}, "ground_state": {"method": "r²SCAN", "program": "dft", "energy_above_hull_meV_per_atom": 161, "magnetic_order": "none"}, "notes_on_the_results": {"notes": ["A strain of about 1% moves atoms by up to 0.49 Å, and that cell ends about 24 meV per atom below the relaxed crystal. So the crystal is unstable, or only a small barrier keeps it from a lower structure, and there are no reliable elastic constants. Atoms of the site O move furthest, one of them roughly along [11−1], under the strain ε₁ = −0.3%, ε₂ = −0.8%, ε₆ = −0.9% (x along a and y in the plane of a and b).", "A linear fit to the stresses all the same gives, in GPa, C₁₁ = −69.1, C₁₂ = 319, C₁₃ = 79.5, C₃₃ = 355, C₄₄ = −6.7, C₁₄ = 154 (atoms relaxed under strains of about 1%, x along a and y in the plane of a and b). By those the crystal would be mechanically unstable, but such a fit can't show that it is. These numbers may be far off, and don't count as results.", "That fit includes the lower structure's stress, so its numbers aren't this crystal's.", "The remaining notes are on the crystal's structure and ground state.", "Another structure of this formula, a measured one (COD 4031663) in space group P6_3cm, lies 157 meV per atom below the crystal."]}, "run_times": {"this_property": ["r²SCAN relaxation in a fixed cell for the elastic constants, 4 runs (10 atoms, 5×5×5 k-mesh): from 11 s (5 steps) to 14 s (9 steps) on 16 vCPUs (AMD EPYC), summing to 51 s."]}}